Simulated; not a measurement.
{"property": "adsorption energy", "adsorbate": "AlMe2Cl", "adsorbate_name": "chlorodimethylaluminium", "adsorbate_formula": "C2H6AlCl", "surface": "bare Nb(110)", "series": ["Adsorption of the methylaluminium chlorides on bare Nb(110), changing the number of Cl", "Adsorption of compounds of Al on bare Nb(110), changing the ligands", "Adsorption of AlMe2Cl on the close-packed faces of bare metals, changing the metal"], "definition": "The energy of the slab with one adsorbate, less those of the relaxed clean slab and the free adsorbate, so that a negative one means binding. It has no zero-point, thermal or spin–orbit term.", "method": "Plane-wave PAW DFT, with a dipole correction and Gaussian smearing of 0.2 eV, extrapolated to none. r²SCAN+rVV10 relaxed the slabs at a cutoff of 570 eV with a Γ-centred 3×3 mesh. rev-vdW-DF2 and vdW-DF2 each relaxed the lowest structure and its references again, with no search of its own (so a looser form may be lower in it) and with the slab scaled to its own lattice, at 510 eV (570 for vdW-DF2). The free adsorbate is in a box, at Γ with 0.01 eV of smearing, relaxed from a conformer that the learned potential OrbMol chose. The DFT code's cutoffs are the middle of a smooth edge, and its single points have its search for lower electronic states. The slab's runs have no spin.", "slab": "The slab was cut from the bulk crystal, with 4 atomic layers. The lowest 2 are held at the bulk's places. Its cell has 64 Nb, and one adsorbate on one side, which is 0.81 per nm².", "search": "The learned potential PET-MAD with D3 and another learned potential proposed poses from 240 starts and 48 further moves. DFT took a few steps in 11 trials, and went on to relax 6. The search was for the whole molecule, and didn't look for its reactions, whose products may lie much lower. Starts were put in contact, so a barrier may lie between the gas and a structure here.", "known_errors": "Against 16 measured energies of NH₃ and small organic molecules on Cu, Ag, Au and Pt, r²SCAN+rVV10 failed our check. It missed them by 0.22 eV on average (31% of their mean), always binding too strongly, and changes between like cases by 0.22 eV (42%). The other methods' errors in the energies were 11% in rev-vdW-DF2, 34% in vdW-DF2 and 55% in RPBE (4 cases). None of those adsorbates had Al or Cl. Against the RPA on its own structures, on Cu, Ru, Mo and TiN, r²SCAN+rVV10 bound molecules more strongly by 0.42 eV on average (44%, in 38 cases), and atoms and radicals by 0.45 eV (12%, in 17). rev-vdW-DF2 did so by 21% and 13%. In 70 random cases, two searches that were at least as thorough as this one differed by over 0.05 eV in five (by up to 1.2 eV, or about 50%), and in a sixth only one of them found a minimum with the molecule whole. So a lower structure is missed in a few per cent or more. In 25 cases, 1.3 to 2 times the area moved the energy by 0.02 eV on average (1%), and 0.19 at most. On ten metallic faces two more held layers moved CO's and O's energies by 0.06 eV on average (2%), and by 0.13 at most.", "notes": ["The energies count from a single molecule, but its vapour can be largely dimers or larger clusters, from which it would bind less strongly."], "adsorption_energy_eV": {"r²SCAN+rVV10": -2.24, "rev-vdW-DF2": -1.95, "vdW-DF2": -1.25}, "agreement": "The 3 functionals agree on the sign. They span 0.99 eV, or 44% of r²SCAN+rVV10's value.", "the_same_from_half_of_[AlMe2Cl]2_eV": {"r²SCAN+rVV10": -1.53, "rev-vdW-DF2": -1.31, "vdW-DF2": -0.72}, "lower_product_from_another_start": {"about": "So in r²SCAN+rVV10 the whole adsorbate is at best metastable. The barrier to this wasn't calculated and may be high, and other products may lie lower.", "binding": "It is split into CH3Al (bonded to the surface's Nb), CH3 (bonded to the surface's Nb) and Cl (bonded to the surface's Nb). Within the adsorbate 1 Al–C and 1 Al–Cl bonds opened.", "energy_from_the_same_zero_eV": {"r²SCAN+rVV10": -3.64, "rev-vdW-DF2": -3.16, "vdW-DF2": -2.05}}, "log10_of_the_desorption_rate_per_s": {"about": "Only an estimate, which takes the binding energy for the barrier. Its prefactor of 1e16 per second is assumed, and could be off by two or three powers of ten. Each 0.1 eV of error in the energy is about another, and r²SCAN+rVV10 mostly binds too strongly, so the true rate is probably higher, and may lie outside the range. A reaction may come first.", "150 °C": {"r²SCAN+rVV10": -11, "range_over_the_functionals": [-11, 1]}, "300 °C": {"r²SCAN+rVV10": -4, "range_over_the_functionals": [-4, 5]}}, "in_r²SCAN+rVV10": {"geometry": {"about": "A bond here is a distance within 0.4 Å of the sum of two covalent radii, or 0.3 Å with H.", "binding": "Its Cl is bonded to 1 Nb of the surface; its Al is bonded to 3 Nb of the surface; 1 of its C is bonded to 1 Nb of the surface; 1 of its H is bonded to 1 Nb of the surface.", "bonds_to_the_surface": {"adsorbate Cl (which had bonds to 1 Al) to surface Nb": {"ang": [2.5], "bond_index_ICOBI": [0.43]}, "adsorbate Al (which had bonds to 2 C and 1 Cl) to surface Nb": {"ang": [2.79, 2.93, 2.99], "bond_index_ICOBI": [0.28, 0.34, 0.24]}, "adsorbate C (which had bonds to 1 Al and 3 H) to surface Nb": {"ang": [2.54], "bond_index_ICOBI": [0.24]}, "adsorbate H (which had bonds to 1 C) to surface Nb": {"ang": [2.19], "bond_index_ICOBI": [0.06]}}, "height_of_its_lowest_Al_over_the_outermost_Nb_ang": 2.43, "its_most_changed_bonds_free_and_adsorbed_ang": {"Al–Cl": [[2.112, 2.361]], "Al–C": [[1.937, 2.047], [1.937, 1.957]], "C–H": [[1.094, 1.129], [1.091, 1.096], [1.093, 1.094], [1.091, 1.092]]}, "angles_free_and_adsorbed_deg": {"at its bonded Al": [[116.4, 116.5, 127.1], [99.2, 105.0, 114.0]]}, "largest_move_in_the_slab_but_for_H_ang": {"Nb": 0.23}, "shortest_distance_to_its_periodic_images_ang": 6.87}, "parts_of_the_energy_eV": {"straining_the_slab": 0.28, "straining_the_adsorbate": 1.39, "joining_the_two_in_those_shapes": -3.91}, "rVV10's_term_within_the_whole_eV": -0.44, "bader_charges_e": {"net_on_the_adsorbate's_atoms": -0.69, "at_its_closest_bonds_before_and_after": {"adsorbate Cl (which had bonds to 1 Al)": [-0.85, -0.8], "adsorbate C (which had bonds to 1 Al and 3 H)": [-0.77, -0.77], "adsorbate Al (which had bonds to 2 C and 1 Cl)": [2.36, 1.65], "adsorbate H (which had bonds to 1 C)": [0.01, -0.09]}}, "dipole_of_the_free_adsorbate_debye": 2.09, "work_function_clean_and_covered_eV": [4.67, 4.45], "d_band_centre_of_the_clean_site_from_the_fermi_level_eV": {"Nb": 0.98}, "structure": {"about": "In Å, from the slab's nearest atom, with z along the outward normal.", "cell_ang": [[11.411, 0.0, 0.0], [-3.804, 10.758, 0.0], [0.0, 0.0, 28.0]], "adsorbate": ["Al -1.18 1.11 2.27", "C 0.22 -0.37 2.50", "H 0.90 -0.90 1.78", "H -0.28 -1.18 3.04", "H 0.94 0.11 3.17", "C -1.22 2.39 3.75", "H -0.35 3.05 3.73", "H -1.24 1.87 4.71", "H -2.11 3.03 3.70", "Cl -3.14 -0.18 2.53"], "nearest_atoms_of_the_slab": ["Nb 0.00 0.00 0.00", "Nb -2.87 0.02 0.06", "Nb 1.03 -2.80 -0.15", "Nb 2.90 -0.05 -0.17", "Nb -0.97 2.66 -0.20", "Nb -5.79 0.01 -0.18", "Nb -1.95 -2.68 -0.23", "Nb -3.87 2.71 -0.16", "Nb 3.84 -2.75 -0.16", "Nb -4.78 -2.73 -0.22"]}}, "as_the_other_functionals_relaxed_it": {"rev-vdW-DF2": {"lattice_longer_by_percent": 0.0, "bond_from_its_Cl_to_Nb_ang": 2.51}, "vdW-DF2": {"lattice_longer_by_percent": 2.6, "binding": "Its Cl is bonded to 1 Nb of the surface; its Al is bonded to 3 Nb of the surface.", "bond_from_its_Cl_to_Nb_ang": 2.58}}, "orbital_levels_from_the_vacuum_eV": {"about": "An empty level within 1.2 eV of the vacuum is left out.", "r²SCAN+rVV10": {"free_adsorbate": {"highest_filled": -6.88}}}, "runs_below": "They are those on the slab with its adsorbate, and any that ran out of memory. The references' had like inputs, and are left out with their warnings. The first steps were stopped after six on purpose, which the DFT code can call a failure.", "run_times": ["relaxations with a learned potential, and not DFT (74 atoms): 18 s on one shared H100.", "search for poses with the learned potential PET-MAD-S 1.6.0 and D3 (74 atoms): 526 s on 16 vCPUs (AMD EPYC).", "r²SCAN+rVV10 first steps from several poses in the DFT code, 4 runs (74 atoms): 604 to 2,663 s each on 8 vCPUs (AMD EPYC, Intel Xeon).", "r²SCAN+rVV10 relaxation, 6 runs (74 atoms): 1,182 to 2,005 s each on 8 vCPUs (AMD EPYC, Intel Xeon).", "r²SCAN+rVV10 single point, 2 runs (74 atoms): 316 to 428 s each on 16 vCPUs (AMD EPYC, Intel Xeon).", "rev-vdW-DF2 relaxation, 2 runs (74 atoms): 705 to 1,020 s each on 8 vCPUs (AMD EPYC).", "rev-vdW-DF2 single point, 2 runs (74 atoms): 53 to 86 s each on 16 vCPUs (AMD EPYC).", "run in the DFT code that needed more memory, 3 runs: 62 to 232 s each on 8 vCPUs (AMD EPYC).", "vdW-DF2 relaxation, 2 runs (74 atoms): 609 to 693 s each on 16 vCPUs (AMD EPYC).", "vdW-DF2 single point, 2 runs (74 atoms): 85 to 103 s each on 16 vCPUs (AMD EPYC)."]}